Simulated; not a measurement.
{"formula": "Rh3Bi2As", "space_group": "Cmc2_1", "property": "plasma frequency and Fermi velocity", "method": {"name": "r²SCAN", "program": "The DFT code and BoltzTraP2 26.3.1", "known_error": "In our tests on 28 metals, its plasma frequencies missed the measured ones by 13% in the median and were mostly too high, most of all in the magnets Fe and FeSn, at 1.7 and 2.6 times the measured."}, "notes": ["BoltzTraP2 interpolated the bands from 407 irreducible k-points. The sums over the Fermi surface are at 300 K, without spin–orbit coupling. The plasma frequency is Drude's, unscreened. All electrons are taken to have one mean free path λ, which isn't calculated. Correlations that make electrons heavier are left out."], "values": {"plasma_frequency_eV": 2.26, "rms_fermi_velocity_1e5_m_per_s": 2.61, "resistivity_times_mean_free_path_1e-16_ohm_m2": 27.9, "lowest_plasma_frequency_eV": 1.98, "highest_plasma_frequency_eV": 2.6, "resistivity_times_mean_free_path_along_best_axis_1e-16_ohm_m2": 22.0, "resistivity_times_mean_free_path_along_worst_axis_1e-16_ohm_m2": 32.4}, "structure": {"cell": {"a": 11.842, "b": 6.759, "c": 5.73}, "sites": [["Rh", "4a", 0, 0.0412, 0], ["Rh", "8b", 0.1234, 0.4551, 0.0357], ["Bi", "8b", 0.1735, 0.171, 0.7131], ["As", "4a", 0, 0.3007, 0.3177]], "relaxed_in": "r²SCAN", "starting_structure": "a calculated one from the Alexandria database"}, "ground_state": {"method": "r²SCAN", "program": "dft", "energy_above_hull_meV_per_atom": 38, "magnetic_order": "none"}, "notes_on_the_results": {"notes": ["The plasma frequency is 2.60 eV along a, 2.16 along b and 1.98 along c, with a root mean square of 2.26. On their own k-mesh, these sums have 0.55 states per eV and atom at the Fermi level.", "The resistivity times λ is 22.0 × 10⁻¹⁶ Ω m² along a, 32.1 along c and 32.4 along b, with a harmonic mean of 27.9."]}, "run_times": {"this_property": ["r²SCAN single point with band energies, 5 runs (12 atoms, 192 k-points): from 16 s (bands at 68 k-points) to 56 s (bands at 407 k-points) on 16 vCPUs (AMD EPYC), summing to 3.2 min.", "BoltzTraP2, band interpolation and Boltzmann transport, 3 runs (12 atoms, 7 bands): from 2 s (68 irreducible k-points) to 3 s (407 irreducible k-points) on 4 vCPUs (Intel Xeon), summing to 8 s.", "Together these used 52 vCPU-minutes."]}}